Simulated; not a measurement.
{"formula": "ZrTi2Fe", "space_group": "P4/mmm", "property": "relaxed structure and formation energy", "method": {"name": "r²SCAN", "program": "dft", "known_error": "On magnetic metals in our tests, it missed measured formation enthalpies by 0.08 eV per atom and volumes by 2% on average. Its competing phases and elements may have used any of our builds. Put on one zero, their energies agreed within 0.13 meV per atom in nine of ten, but about one magnetic run in fifty ended in another state."}, "notes": ["A learned potential took the relaxation's first steps, and DFT finished it. No distortion of lower symmetry was looked for, except any that an order of spins or orbitals brings, so the crystal may be unstable against one.", "The hull is built from a list of measured and predicted phases of these elements, in the same method. Most of those were relaxed by a learned potential and then loosely by DFT, which in a few left the potential's cell as it was.", "In our tests the cohesive energies of 22 transition metals missed by 0.4 eV per atom on average, and a compound carries its elements' errors in proportion.", "The states at the Fermi level are averaged over about 0.1 eV.", "Our list of phases has no other structure of this formula, so none was compared.", "r²SCAN puts the magnetic metals Cr, Fe and Co too low in energy beside many of their compounds, so one that has been made can seem unstable, most of all where that element is among its competing phases. In our tests, the formation energies of CoSb, Co₂P, Zr₂Co, HfCo₂, FeGe, FeSi and Cr₃Si lay about 0.1 to 0.2 eV per atom above measured ones, but those of Pt's alloys with Cr or Fe (CrPt₃, FePt, FePt₃ and Fe₃Pt) lay about as far below.", "r²SCAN can give a metal moments that are too large, or that the real one lacks, and can choose the wrong order."], "structure": {"cell": {"a": 3.062, "c": 7.152}, "sites": [["Zr", "1a", 0, 0, 0], ["Ti", "2h", 0.5, 0.5, 0.3016], ["Fe", "1b", 0, 0, 0.5]], "relaxed_in": "r²SCAN", "before_relaxation": {"source": "a calculated one from the Alexandria database", "space_group": "P4/mmm", "cell": {"a": 3.033, "c": 7.124}, "sites": [["Zr", "1a", 0, 0, 0], ["Ti", "2h", 0.5, 0.5, 0.2982], ["Fe", "1b", 0, 0, 0.5]]}}, "values": {"formation_energy_eV_per_atom": -0.039, "energy_above_hull_meV_per_atom": 75, "cohesive_energy_eV_per_atom": 4.97, "band_gap_eV": 0.0, "states_at_fermi_level_per_eV_per_atom": 1.14, "unenhanced_sommerfeld_coefficient_mJ_per_K2_per_mol_of_atoms": 2.68, "density_g_per_cm3": 6.01, "volume_Å3_per_atom": 16.77, "magnetic_order": "ferrimagnetic", "kind_of_order_is_decided_in_this_method": true, "net_moment_μB_per_formula_unit": 0.07, "dimensions_of_bonding": 3, "is_polar": false, "nearest_neighbours_Å": {"Ti–Fe": 2.59, "Zr–Ti": 3.06}, "neighbours": {"Zr": "8 Ti at 3.06 Å and 4 Zr at 3.06 Å [cuboctahedron]", "Ti": "4 Fe at 2.59 Å, 5 Ti (1 at 2.84 and 4 at 3.06 Å) and 4 Zr at 3.06 Å", "Fe": "8 Ti at 2.59 Å [cube]"}, "shortest_distances_of_other_pairs_Å": {"Fe–Fe": 3.06, "Zr–Fe": 3.58}, "lowest_mixture_of_other_formulas": [{"formula": "TiFe", "space_group": "Pm-3m", "share_of_atoms": 0.5, "formation_energy_eV_per_atom": -0.228, "structure_is_from": "the Materials Project"}, {"formula": "Ti", "share_of_atoms": 0.25}, {"formula": "Zr", "share_of_atoms": 0.25}], "energy_above_that_mixture_meV_per_atom": 75}, "notes_on_the_results": {"notes": ["The formation energy is relative to ω-Zr (lower in r²SCAN than its usual form), ω-Ti (lower in r²SCAN than its usual form) and ferromagnetic bcc Fe."]}, "run_times": {"relaxation_and_ground_state": ["The learned potential PET-OMat, first guess at the structure, which DFT may not use (4 atoms): 10 s on 4 vCPUs (AMD EPYC).", "r²SCAN single point, 3 runs (4 atoms, spin-polarised): from 9 s (128 k-points) to 23 s (576 k-points, light settings) on 4 vCPUs (AMD EPYC), summing to 51 s.", "r²SCAN relaxation (4 atoms, 576 k-points, spin-polarised, 6 steps): 20 s on 4 vCPUs (AMD EPYC).", "r²SCAN relaxation, 5 runs (spin-polarised): from 17 s (4 atoms, 3,072 k-points, 5 steps) to 24 s (8 atoms, 640 k-points, 4 steps) on 16 vCPUs (AMD EPYC), summing to 99 s.", "r²SCAN single point, 15 runs: from 6 s (4 atoms, 648 k-points, light settings) to 42 s (8 atoms, 640 k-points, spin-polarised) on 4 vCPUs (AMD EPYC), summing to 4.9 min.", "r²SCAN single point, 2 runs (16 atoms, spin-polarised): 20 s (192 k-points, light settings) and 56 s (900 k-points) on 16 vCPUs (AMD EPYC).", "r²SCAN single point with band energies (4 atoms, 3,600 k-points, bands at 286 k-points, spin-polarised): 12 s on 16 vCPUs (Intel Xeon).", "Together these used 75 vCPU-minutes."]}}